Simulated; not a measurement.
{"formula": "Ba2VO(PO4)2", "space_group": "C2/c", "property": "phonon spectrum", "method": {"name": "harmonic phonons by finite displacements in r²SCAN+U", "program": "The DFT code for the forces and phonopy 4.13 for the interpolation, with our own scripts for the force constants and sums", "known_error": "In our tests of r²SCAN on magnetic insulators, mostly with a U, the highest optical frequency at Γ, without any longitudinal shift, was typically 1% from the measured one and at worst 35% (17 crystals), and the entropy, which lacks the spins' part, up to 22% too low (4)."}, "notes": ["The force constants are from frozen waves at 6 distinct wavevectors, on a superlattice that is at least 10 Å across.", "The LO–TO splitting is from Born charges and ε∞ found by perturbation theory with PBEsol+U, on the crystal as relaxed in PBEsol+U, with a U of 2.4 eV on V, so the longitudinal modes and the highest frequency are less sure than the rest.", "The optical frequencies at Γ are without the shift of the longitudinal modes.", "The sums over the modes are given whether or not the crystal survives to each temperature, and leave out anharmonicity, thermal expansion and the spins' part.", "An instability between the calculated wavevectors could be missed, as could a weak one to a uniform strain.", "The Debye temperature is that of a Debye spectrum with the same mean frequency, and can lie far from the usual one, which rests on the sound waves.", "The dispersion's lines are in the reciprocal axes of the conventional cell, and run from Γ up to the wave that doubles the primitive cell. A point with * is interpolated, which is least sure for the lowest branches, and can make a real mode imaginary. At ζ = 0 the longitudinal modes have their shift for that direction.", "Wavevectors q are in the reciprocal axes of the conventional cell.", "The remaining notes are on the crystal's structure and ground state.", "A measured crystal that otherwise matches it is reported with a distortion to a lower symmetry, which the calculated one lacks.", "r²SCAN+U can choose the wrong magnetic order, or give one to a crystal that really has none.", "A U can give moments to a compound with one d electron that really has none, as it does the metal SrVO₃, and VO₂, whose ions really pair."], "caution": "The crystal's structure or ground state is in some doubt; see the notes after the results.", "values": {"has_imaginary_modes": false, "highest_frequency_cm-1": 1141, "optical_frequencies_at_gamma_cm-1": [41, 68, 73, 78, 82, 88, 88, 90, 94, 95, 105, 108, 116, 119, 121, 127, 128, 137, 145, 149, 157, 160, 164, 172, 184, 192, 200, 204, 214, 228, 230, 237, 251, 282, 285, 293, 307, 314, 337, 347, 359, 362, 403, 420, 434, 443, 447, 448, 458, 460, 485, 528, 530, 536, 538, 569, 572, 579, 595, 630, 647, 648, 674, 932, 934, 937, 942, 958, 959, 961, 967, 974, 1014, 1017, 1031, 1070, 1080, 1087, 1093, 1095, 1111], "highest_longitudinal_frequency_at_gamma_cm-1": 1135, "frequencies_at_zone_boundary_cm-1": {"q = (1, 0, 0)": [37, 44, 50, 52, 63, 68, 71, 80, 86, 92, 92, 102, 103, 106, 109, 113, 122, 122, 126, 133, 138, 147, 148, 150, 152, 161, 164, 175, 200, 200, 203, 219, 227, 236, 245, 256, 269, 289, 293, 306, 319, 348, 356, 358, 361, 408, 417, 435, 436, 447, 459, 461, 463, 505, 532, 537, 537, 540, 570, 576, 578, 594, 635, 642, 649, 677, 932, 933, 938, 942, 957, 957, 964, 974, 978, 1022, 1027, 1069, 1075, 1079, 1093, 1097, 1107, 1113], "q = (0, 0, 1/2)": [44, 44, 50, 50, 67, 67, 79, 79, 87, 87, 92, 92, 104, 104, 113, 113, 124, 124, 127, 127, 149, 149, 152, 152, 162, 162, 167, 167, 198, 198, 210, 210, 235, 235, 240, 240, 268, 268, 305, 305, 334, 334, 361, 361, 391, 391, 443, 443, 446, 446, 455, 455, 466, 466, 530, 530, 537, 537, 574, 574, 590, 590, 642, 642, 661, 661, 934, 934, 950, 950, 957, 957, 971, 971, 1013, 1013, 1046, 1046, 1080, 1080, 1086, 1086, 1105, 1105], "q = (1, 0, 1/2)": [48, 48, 56, 56, 65, 65, 74, 74, 85, 85, 101, 101, 105, 105, 114, 114, 120, 120, 130, 130, 137, 137, 151, 151, 163, 163, 171, 171, 204, 204, 217, 217, 237, 237, 239, 239, 267, 267, 299, 299, 330, 330, 372, 372, 391, 391, 438, 438, 449, 449, 451, 451, 453, 453, 532, 532, 536, 536, 577, 577, 591, 591, 643, 643, 663, 663, 935, 935, 949, 949, 959, 959, 967, 967, 998, 998, 1048, 1048, 1075, 1075, 1096, 1096, 1105, 1105], "q = (1/2, 1/2, 0)": [49, 63, 66, 68, 72, 76, 76, 82, 82, 89, 93, 94, 103, 110, 112, 116, 122, 125, 134, 138, 138, 146, 155, 161, 172, 173, 181, 191, 203, 205, 212, 214, 229, 233, 238, 248, 267, 283, 293, 305, 314, 343, 349, 358, 359, 409, 415, 431, 442, 447, 450, 454, 479, 481, 534, 534, 539, 546, 570, 571, 575, 586, 629, 644, 649, 671, 933, 937, 939, 949, 956, 956, 959, 967, 973, 1010, 1016, 1019, 1074, 1077, 1104, 1109, 1131, 1137], "q = (1/2, 1/2, 1/2)": [58, 60, 67, 68, 71, 77, 80, 82, 90, 92, 92, 96, 108, 111, 112, 117, 121, 124, 128, 128, 143, 150, 159, 160, 172, 175, 180, 184, 199, 204, 221, 221, 233, 234, 236, 240, 260, 264, 293, 294, 327, 330, 358, 361, 390, 395, 433, 436, 443, 448, 452, 458, 460, 464, 533, 537, 542, 542, 570, 570, 581, 582, 639, 642, 659, 660, 932, 933, 951, 951, 955, 958, 962, 962, 993, 999, 1010, 1016, 1077, 1078, 1115, 1118, 1120, 1123]}, "dispersion_cm-1": {"(ζ, 0, 0)": {"ζ = 0": [0, 0, 0, 40, 68, 73, 81, 82, 88, 89, 90, 95, 97, 105, 108, 119, 121, 126, 127, 128, 137, 145, 157, 160, 161, 164, 184, 185, 192, 200, 204, 214, 228, 232, 237, 251, 282, 285, 295, 307, 314, 337, 357, 359, 362, 413, 420, 434, 447, 447, 448, 458, 460, 505, 529, 536, 538, 541, 569, 572, 579, 595, 630, 648, 651, 674, 932, 934, 937, 942, 958, 959, 961, 974, 978, 1017, 1031, 1070, 1072, 1080, 1093, 1095, 1104, 1111], "ζ = 1/2*": [22, 30, 45, 51, 64, 65, 74, 79, 83, 90, 94, 102, 103, 105, 106, 116, 121, 126, 130, 132, 135, 142, 144, 156, 160, 168, 172, 178, 200, 201, 202, 215, 227, 234, 246, 248, 276, 287, 294, 307, 316, 342, 357, 358, 361, 411, 419, 434, 439, 448, 456, 459, 460, 505, 531, 536, 538, 540, 569, 575, 578, 595, 633, 645, 650, 676, 932, 933, 937, 942, 957, 960, 962, 974, 978, 1019, 1029, 1069, 1074, 1079, 1093, 1096, 1105, 1112], "ζ = 1": [37, 44, 50, 52, 63, 68, 71, 80, 86, 92, 92, 102, 103, 106, 109, 113, 122, 122, 126, 133, 138, 147, 148, 150, 152, 161, 164, 175, 200, 200, 203, 219, 227, 236, 245, 256, 269, 289, 293, 306, 319, 348, 356, 358, 361, 408, 417, 435, 436, 447, 459, 461, 463, 505, 532, 537, 537, 540, 570, 576, 578, 594, 635, 642, 649, 677, 932, 933, 938, 942, 957, 957, 964, 974, 978, 1022, 1027, 1069, 1075, 1079, 1093, 1097, 1107, 1113]}, "(0, ζ, 0)": {"ζ = 0": [0, 0, 0, 40, 68, 74, 78, 81, 87, 88, 94, 95, 100, 105, 108, 116, 119, 121, 127, 128, 145, 149, 157, 160, 163, 172, 177, 184, 192, 204, 213, 214, 228, 230, 239, 251, 282, 289, 293, 307, 314, 337, 347, 359, 362, 403, 420, 434, 443, 447, 449, 458, 460, 485, 528, 533, 536, 538, 569, 575, 579, 595, 630, 647, 654, 674, 934, 937, 942, 944, 958, 961, 961, 967, 974, 1014, 1021, 1031, 1070, 1087, 1093, 1095, 1111, 1135], "ζ = 1/2*": [51, 62, 65, 70, 73, 74, 79, 81, 85, 87, 93, 95, 105, 106, 110, 114, 122, 127, 133, 140, 144, 146, 152, 159, 171, 174, 184, 190, 198, 207, 212, 213, 228, 233, 237, 249, 267, 283, 292, 305, 315, 344, 349, 358, 358, 410, 414, 431, 442, 445, 448, 460, 477, 482, 534, 534, 539, 546, 569, 571, 575, 586, 629, 644, 649, 671, 933, 936, 939, 949, 956, 957, 959, 967, 973, 1011, 1015, 1020, 1072, 1078, 1103, 1110, 1131, 1137], "ζ = 1": [37, 44, 50, 52, 63, 68, 71, 80, 86, 92, 92, 102, 103, 106, 109, 113, 122, 122, 126, 133, 138, 147, 148, 150, 152, 161, 164, 175, 200, 200, 203, 219, 227, 236, 245, 256, 269, 289, 293, 306, 319, 348, 356, 358, 361, 408, 417, 435, 436, 447, 459, 461, 463, 505, 532, 537, 537, 540, 570, 576, 578, 594, 635, 642, 649, 677, 932, 933, 938, 942, 957, 957, 964, 974, 978, 1022, 1027, 1069, 1075, 1079, 1093, 1097, 1107, 1113]}, "(0, 0, ζ)": {"ζ = 0": [0, 0, 0, 40, 68, 73, 78, 81, 88, 89, 90, 95, 97, 105, 108, 119, 121, 127, 128, 132, 137, 145, 151, 157, 160, 164, 172, 184, 192, 200, 204, 214, 228, 237, 237, 251, 282, 285, 307, 309, 314, 337, 358, 359, 362, 408, 420, 434, 447, 448, 458, 460, 473, 487, 529, 530, 536, 538, 569, 572, 589, 595, 630, 647, 648, 674, 932, 937, 942, 956, 958, 959, 961, 974, 1012, 1017, 1031, 1057, 1070, 1080, 1087, 1093, 1095, 1111], "ζ = 1/4*": [24, 29, 43, 45, 68, 70, 75, 77, 87, 89, 90, 100, 105, 107, 110, 111, 117, 127, 128, 133, 137, 151, 151, 156, 158, 163, 170, 178, 196, 199, 205, 218, 221, 236, 237, 257, 263, 284, 302, 308, 327, 336, 360, 360, 372, 403, 426, 438, 448, 450, 457, 459, 468, 478, 530, 530, 536, 538, 570, 574, 590, 594, 635, 646, 651, 671, 933, 936, 944, 956, 956, 957, 966, 973, 1012, 1015, 1036, 1054, 1075, 1080, 1087, 1089, 1100, 1109], "ζ = 1/2": [44, 44, 50, 50, 67, 67, 79, 79, 87, 87, 92, 92, 104, 104, 113, 113, 124, 124, 127, 127, 149, 149, 152, 152, 162, 162, 167, 167, 198, 198, 210, 210, 235, 235, 240, 240, 268, 268, 305, 305, 334, 334, 361, 361, 391, 391, 443, 443, 446, 446, 455, 455, 466, 466, 530, 530, 537, 537, 574, 574, 590, 590, 642, 642, 661, 661, 934, 934, 950, 950, 957, 957, 971, 971, 1013, 1013, 1046, 1046, 1080, 1080, 1086, 1086, 1105, 1105]}}, "density_of_states": {"bin_width_cm-1": 100, "percent_of_modes": [14, 20, 13, 7, 10, 10, 5, 0, 0, 11, 7, 4]}, "mean_frequency_cm-1": 442, "mean_frequency_by_element_cm-1": {"Ba": 93, "V": 364, "P": 637, "O": 484}, "debye_temperature_of_the_mean_frequency_K": 847, "widest_gap_cm-1": 253, "branch_groups": [{"branches": 54, "range_cm-1": [0, 505], "kinetic_energy_percent": {"O": 61, "Ba": 22}}, {"branches": 4, "range_cm-1": [528, 546], "kinetic_energy_percent": {"O": 76, "P": 23}}, {"branches": 4, "range_cm-1": [566, 595], "kinetic_energy_percent": {"O": 73, "P": 23}}, {"branches": 4, "range_cm-1": [627, 677], "kinetic_energy_percent": {"O": 67, "P": 25}}, {"branches": 18, "range_cm-1": [930, 1141], "kinetic_energy_percent": {"O": 69, "P": 27}}], "zero_point_energy_meV_per_atom": 82.1, "vibrational_free_energy_meV_per_atom": {"50 K": 82, "100 K": 80, "200 K": 69, "298 K": 51, "600 K": -37, "1000 K": -205}, "vibrational_entropy_J_per_K_mol_atoms": {"50 K": 2.2, "100 K": 6.5, "200 K": 14.3, "298 K": 20.5, "600 K": 34.3, "1000 K": 46.0}, "isochoric_heat_capacity_J_per_K_mol_atoms": {"50 K": 4.2, "100 K": 8.6, "200 K": 13.9, "298 K": 17.2, "600 K": 21.9, "1000 K": 23.7}, "isochoric_specific_heat_at_298_K_J_per_g_K": 0.452, "mean_on_site_force_constant_N_per_m": {"Ba": 87, "V": 579, "P": 1000, "O": 322}, "rms_displacement_along_one_axis_at_298_K_Å": {"Ba": 0.098, "V": 0.082, "P": 0.081, "O": 0.112}, "rms_displacement_along_one_axis_at_0_K_Å": {"Ba": 0.039, "V": 0.04, "P": 0.042, "O": 0.063}, "rms_displacement_by_axis_at_298_K_Å": {"Ba": {"a": 0.098, "b": 0.098, "c": 0.094}, "V": {"a": 0.073, "b": 0.096, "c": 0.075}, "P": {"a": 0.076, "b": 0.091, "c": 0.071}, "O": {"a": 0.109, "b": 0.121, "c": 0.107}}}, "structure": {"cell": {"a": 17.633, "b": 5.483, "c": 9.453, "beta": 110.28}, "sites": [["Ba", "8f", 0.1628, 0.0183, 0.3271], ["V", "4e", 0, 0.5655, 0.25], ["P", "8f", 0.1306, 0.4688, 0.5743], ["O", "4e", 0, 0.8626, 0.25], ["O", "8f", 0.0556, 0.401, 0.4351], ["O", "8f", 0.1037, 0.4868, 0.7149], ["O", "8f", 0.1694, 0.29, 0.0582], ["O", "8f", 0.1909, 0.2572, 0.6016]], "relaxed_in": "r²SCAN+U (U = 1 eV on V)", "starting_structure": "a calculated one from the Materials Project"}, "ground_state": {"method": "r²SCAN+U", "program": "dft", "energy_above_hull_meV_per_atom": 0, "magnetic_order": "ferromagnetic", "kind_of_order_is_decided_in_this_method": false}, "notes_on_the_results": {"notes": ["The zone's boundary is listed only where a wave doubles the cell. The softest mode there has 47% of its kinetic energy on Ba, 29% on O, 14% on P and 10% on V, and moves the atoms mostly along b.", "The forces are those of its calculated ferromagnetic order at 0 K.", "The remaining notes are on the crystal's structure and ground state.", "The magnetic order is undecided, since the lowest states are too close to rank with confidence."]}, "run_times": {"this_property": ["r²SCAN+U single point, 195 runs (spin-polarised): from 23 s (28 atoms, 72 k-points) to 2.0 min (56 atoms, 36 k-points) on 16 vCPUs (AMD EPYC), summing to 4.2 h.", "PBEsol+U single point, 2 runs (28 atoms, 24 k-points, spin-polarised): 18 to 19 s each on 4 vCPUs (AMD EPYC).", "PBEsol+U single point (28 atoms, 108 k-points, spin-polarised): 22 s on 16 vCPUs (AMD EPYC).", "PBEsol+U search for the lowest filling of the orbitals (28 atoms, 9 k-points, spin-polarised, light settings): 11 s on 4 vCPUs (AMD EPYC).", "PBEsol+U relaxation (28 atoms, 24 k-points, spin-polarised, 7 steps): 18 s on 16 vCPUs (AMD EPYC).", "PBEsol+U single point with band energies, 2 runs (28 atoms, 108 k-points, spin-polarised): 29 s (bands at 25 k-points) and 41 s (bands at 66 k-points) on 16 vCPUs (AMD EPYC).", "PBEsol+U DFPT permittivity and Born charges with their ground state (28 atoms, 36 k-points, further k-points of its own for the field's response, spin-polarised): 85 s on 16 vCPUs (AMD EPYC).", "phonopy, phonon spectrum and thermal properties from given force constants (28 atoms): 13 s on 4 vCPUs (AMD EPYC).", "phonopy, phonon density of states from given force constants (28 atoms): 6 s on 4 vCPUs (AMD EPYC).", "phonopy, phonon dispersion from given force constants (28 atoms): 3 s on 4 vCPUs (AMD EPYC).", "Together these used 68 vCPU-hours."]}}